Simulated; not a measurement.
{"formula": "InTe", "space_group": "R-3m", "property": "lattice thermal conductivity", "of": {"temperature_K": 600}, "method": {"name": "the phonons' Boltzmann equation with three-phonon, four-phonon and isotope scattering, and wave-like tunnelling between branches, on forces from r²SCAN+rVV10", "program": "The DFT code, phono3py 4.13 and FourPhonon 1.3, with our own scripts for the force constants", "known_error": "In our test of r²SCAN+rVV10 near 300 K on 14 crystals of layers or chains, and none of molecules, it was typically a factor of 1.4 from the measured value, and mostly too high."}, "notes": ["The conductivity is a mean over directions, for the perfect lattice as it is at 0 K, whether or not that survives to this temperature.", "The force constants were fitted to the forces in 108 randomly displaced supercells, with Born charges found by perturbation theory with r²SCAN.", "Across weak bonds the value is the least sure: in three layered crystals, other random supercells moved it by 11 to 24%, and the ratio of the best direction to the worst by up to 37%.", "The strongest bonds set the cubic forces' share, which says little of a loosely held atom.", "The carriers' medians are weighted by the heat that each mode carries, and that of the free path needn't be the product of the other two. These medians follow whichever modes still carry the heat, so more scattering can raise them.", "The carriers' speed along a direction is only its part that way, and the figures that name no direction are of the mean.", "Branches are counted from the lowest at each wavevector.", "The phonons' mesh has 3,969 wavevectors, and a listed mode's share of the heat is that of all its equivalent wavevectors together. The modes nearest Γ also stand for the longer waves that the mesh misses, so their shares, and those of the lowest frequencies, depend on the mesh. The four-phonon rates are sampled at random, so the lifetime and share of a mode that is scattered mostly that way can be far off.", "Tunnelling between branches is in the conductivity, and is left out of the shares of the heat and of the medians.", "The grains' walls are taken to scatter every phonon. The values by axis within one grain have the bulk crystal's tunnelling.", "Wavevectors q are in the reciprocal axes of the conventional cell.", "The values leave out spin–orbit coupling.", "The remaining notes are on the crystal's structure and ground state.", "Without spin–orbit coupling, a narrow gap in r²SCAN+rVV10 of a compound of Sb, Te, Hg or Tl can be too wide as well as too narrow."], "caution": "Some of these results are doubtful; see the notes after them.", "values": {"conductivity_W_per_m_K": 2.1, "conductivity_by_axis_W_per_m_K": {"a": 2.9, "b": 2.9, "c": 0.55}, "isotopically_pure_conductivity_W_per_m_K": 2.1, "conductivity_in_100_nm_grains_W_per_m_K": 1.4, "conductivity_by_axis_within_one_100_nm_grain_W_per_m_K": {"a": 1.9, "b": 1.9, "c": 0.37}, "frequency_below_which_heat_is_carried_in_100_nm_grains_cm-1": {"50%": 35, "90%": 63}, "percent_of_heat_by_the_lowest_three_branches_in_100_nm_grains": 71, "lattice_thermal_diffusivity_mm2_per_s": 1.8, "isochoric_heat_capacity_MJ_per_m3_K": 1.15, "heat_carriers": {"median_free_path_nm": 39, "median_speed_km_per_s": 1.5, "median_lifetime_ps": 25, "percent_of_heat_capacity_that_carries_half_the_heat": 1.6}, "heat_carriers_along_the_best_direction": {"median_speed_km_per_s": 1.2, "median_lifetime_ps": 25, "percent_of_heat_capacity_that_carries_half_the_heat": 1.1}, "heat_carriers_along_the_worst_direction": {"median_speed_km_per_s": 0.82, "median_lifetime_ps": 30, "percent_of_heat_capacity_that_carries_half_the_heat": 0.32}, "frequency_below_which_heat_is_carried_cm-1": {"50%": 30, "90%": 58}, "percent_of_heat_by_frequency_cm-1": {"0 to 10": 7, "10 to 20": 19, "20 to 30": 24, "30 to 40": 25, "40 to 50": 10, "50 to 60": 7, "60 to 70": 6, "over 70": 4}, "percent_of_heat_by_branch": {"1": 15, "2": 37, "3": 28, "4": 11, "5": 8, "6": 1, "7 to 12": 1}, "modes_that_carry_the_most_heat": [{"branch": 3, "at": "q = (1/21, 0, 0)", "equivalent_wavevectors": 6, "frequency_cm-1": 13, "speed_km_per_s": 3.0, "lifetime_ps": 180, "percent_of_heat": 6.6}, {"branch": 2, "at": "q = (1/21, 0, 0)", "equivalent_wavevectors": 6, "frequency_cm-1": 7, "speed_km_per_s": 1.7, "lifetime_ps": 200, "percent_of_heat": 2.3}, {"branch": 3, "at": "q = (1/21, 1/21, 1/3)", "equivalent_wavevectors": 12, "frequency_cm-1": 23, "speed_km_per_s": 2.5, "lifetime_ps": 42, "percent_of_heat": 1.6}, {"branch": 3, "at": "q = (0, 1/21, 1/3)", "equivalent_wavevectors": 6, "frequency_cm-1": 15, "speed_km_per_s": 2.7, "lifetime_ps": 55, "percent_of_heat": 1.4}, {"branch": 3, "at": "q = (1/21, 1/21, 0)", "equivalent_wavevectors": 6, "frequency_cm-1": 22, "speed_km_per_s": 2.7, "lifetime_ps": 63, "percent_of_heat": 1.4}, {"branch": 3, "at": "q = (2/21, 0, 0)", "equivalent_wavevectors": 6, "frequency_cm-1": 25, "speed_km_per_s": 2.8, "lifetime_ps": 55, "percent_of_heat": 1.2}, {"branch": 3, "at": "q = (1/21, 0, 1/3)", "equivalent_wavevectors": 6, "frequency_cm-1": 15, "speed_km_per_s": 2.6, "lifetime_ps": 42, "percent_of_heat": 1.0}, {"branch": 1, "at": "q = (1/21, 0, 0)", "equivalent_wavevectors": 6, "frequency_cm-1": 6, "speed_km_per_s": 1.4, "lifetime_ps": 120, "percent_of_heat": 1.0}], "heat_capacity_weighted_anharmonic_linewidth_percent_of_frequency": 3.0, "that_linewidth_without_four_phonon_scattering_percent": 1.8, "cubic_forces_at_classical_thermal_displacements_percent_of_harmonic": 28, "four_phonon_percent_of_heat_carrying_phonons_scattering": 27, "tunnelling_percent_of_conductivity": 2}, "structure": {"cell": {"a": 4.317, "c": 26.71}, "sites": [["In", "6c", 0, 0, 0.052], ["Te", "6c", 0, 0, 0.2298]], "relaxed_in": "r²SCAN+rVV10", "starting_structure": "a calculated one from the Alexandria database"}, "ground_state": {"method": "r²SCAN+rVV10", "program": "dft", "energy_above_hull_meV_per_atom": 0, "magnetic_order": "none"}, "notes_on_the_results": {"notes": ["The conductivity would be 49% higher without four-phonon scattering, and 8% lower in the relaxation-time approximation.", "Our own correction for the longest sound waves, which phono3py's mesh samples poorly, gives 7% of the conductivity.", "Tunnelling isn't calculated again for the mean values without four-phonon scattering, with one isotope of each element and in grains, but is held at 0.04 W/(m K).", "By the fitted force constants, the lowest optical mode at Γ is 35 cm⁻¹, moving the atoms mostly perpendicular to c, with 50% of its kinetic energy on In and 50% on Te; and the lowest mode of the waves that double the cell, at q = (0, 0, 3/2), is 16 cm⁻¹, moving the atoms mostly perpendicular to c, with 52% of its kinetic energy on Te and 48% on In. Under 40 cm⁻¹ the fit can be off by tens of cm⁻¹, and can hide a weak instability.", "A separate calculation of its harmonic spectrum, by frozen waves, found no imaginary mode at its own wavevectors."]}, "run_times": {"this_property": ["Drawing of randomly displaced supercells: 1 s on 4 vCPUs (Intel Xeon).", "r²SCAN+rVV10 single point, 56 runs: from 8 s (32 atoms, 6 k-points) to 46 s (32 atoms, 18 k-points) on 16 vCPUs, summing to 13 min.", "r²SCAN+rVV10 single point, 56 runs: from 12 s (16 atoms, 2×2×2 k-mesh) to 54 s (24 atoms, 8 k-points) on 4 vCPUs (AMD EPYC), summing to 25 min.", "r²SCAN DFPT permittivity and Born charges with their ground state (4 atoms, 338 k-points, further k-points of its own for the field's response): 43 s on 16 vCPUs (AMD EPYC).", "phono3py and FourPhonon, phonon Boltzmann transport with three-phonon scattering and randomly sampled four-phonon processes, after a fit of force constants to given forces (4 atoms, 3,969 three-phonon q-points): 4.2 min on 16 vCPUs (Intel Xeon).", "Together these used 6.4 vCPU-hours."]}}